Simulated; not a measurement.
{"step": "Ir(EtCp)(chd)* + H* → Ir(chd)* + EtCpH*", "abbreviations": {"EtCpH": "1-ethylcyclopentadiene, C7H10", "EtCp": "ethylcyclopentadienyl, C7H9", "chd": "1,3-cyclohexadiene, C6H8"}, "face": "Ir(211)", "about": "Part of a network of reactions for the thermal atomic layer deposition of Ir on itself. The slab was cut from the crystal at rev-vdW-DF2's lattice (a = 3.859 Å), and is 8.5 Å thick, with its lowest 50% of atoms held. It has (111) terraces three atoms wide, between (100) steps. In rev-vdW-DF2's tests of this slab with Cl, CO and an adatom, a finer k-mesh than the energies' moved an energy of adsorption by up to 0.008 eV (0.4%), a wider cell (where the site was the same) by 0.009 eV (0.5%), and more held layers by 0.02 eV (1.2%), where the percentages are of those energies' mean size.", "method": "Plane-wave PAW DFT in our DFT code. rev-vdW-DF2 made the structures and vibrations, from starts that learned potentials proposed, and r²SCAN+rVV10, optB88-vdW and RPBE are single points on those structures. optB88-vdW is close kin to rev-vdW-DF2, so their agreement shows little, and RPBE has no dispersion, so it binds large fragments too weakly. A star marks what is adsorbed. Each fragment is alone in its cell on a clean face, where a film that grows is crowded and rough. Energies are electronic, with no zero-point energy unless they say so. The slab is Ir120, with its lowest 60 atoms held, in a cell of 1.82 nm² by 27.5 Å, with a dipole correction. Its k-mesh is 2×2 shifted for structures and 2×2 shifted for energies, which are extrapolated from a Gaussian smearing of 0.2 eV. Each energy had a search for lower electronic states. rev-vdW-DF2's also tested for a magnet, and the other methods have spin only where it found one. Wavenumbers are with the slab held still, so by the reduced mass the stretch of a bond to one of its atoms is too low, by up to about half where that atom is much the lighter. Reactants and products are each at their lowest found, and apart, from runs that aren't among those timed here. For a metal complex that any cycle doses, a whole silane, H2, O2, O3 and N2O, that is only among the forms in which it lands from the gas. Atoms count as bonded within 1.22 times the sum of their covalent radii plus 0.1 Å, and hollows of different stacking aren't told apart.", "search": "The learned potential PET-MAD began 64 scans, and refined the lowest. Another learned potential climbed from 32 copies of the lowest tops. DFT tried 2 of the lowest paths, and a lower one may exist. Moves between sites and conformers are taken to be faster than the step. One calculator jumped between all these structures, which is the likely cause of any warning on its trajectory's energy.", "known_errors": ["Against 15 barriers of small molecules on Ru, Rh, Ir and NiAl, derived from measurements (three are those of functionals that match molecular beams, one of them RPBE), the mean absolute error was 0.41 eV (46% of the mean size) in rev-vdW-DF2, 0.50 (55%) in r²SCAN+rVV10, 0.35 (39%) in optB88-vdW and 0.16 (18%) in RPBE. On average rev-vdW-DF2 put the 7 from the gas 0.56 eV (77%) too low, the 5 splittings on the surface 0.29 eV (31%) too low and the 3 recombinations 0.28 eV (22%) too high. In rev-vdW-DF2, 29 differences between them of over 0.2 eV (0.87 on average) were 58% off, and 86% had the right sign. So rev-vdW-DF2 missed our pass mark (0.2 eV and 25%, with differences under 50% off and 85% right in sign). RPBE met it. Trends between faces are barely tested. No measured case had a halogen, a precursor or a large ligand, or was on Mo or a silicide.", "In all 26 whole reactions that were checked against tabulated enthalpies (of metal halides, carbonyls and RuO₄), all four methods put the way from the gaseous precursor to the film too far uphill, by a mean 1.6 to 1.9 eV a molecule (47% to 57% of the mean size). Their spread doesn't show this error, and how it's shared among the steps is unknown.", "A random 162 steps were searched again on PET-MAD alone, about three times as hard and from another seed. In rev-vdW-DF2 its top was over 0.1 eV lower (about 14% of a typical barrier) in 24, and that much higher in 11. Only 10 of the lower ones were converged saddles that lead to the products, and those were at most 0.5 eV lower.", "As a test of the program alone, VASP made r²SCAN+rVV10 single points on the same structures for 1099 steps of smaller fragments without spin. Its barriers differed from our DFT code's by a mean 0.004 eV (0.6% of their mean size), and by at most 0.03."], "outcome": "On the lowest proposed path DFT couldn't converge this step's saddle, so the barrier is only an estimate, which may be too high or too low. The top is no stationary point: DFT relaxed it with its reacting coordinates held where PET-MAD's path was highest, and with springs on any other bond within the adsorbate that was about to part. An earlier saddle, 0.47 eV lower in rev-vdW-DF2, changes how the reactants are bound, and this top is from a further search that began beyond it. Its distances from the slab were held too, as a first relaxation slid away from that point or was otherwise unsound. ", "reaction_energy_eV": {"rev-vdW-DF2": -1.08, "r²SCAN+rVV10": -1.08, "optB88-vdW": -1.17, "RPBE": -1.36, "range": "0.28 eV, 24% of their mean size (0.09 eV without RPBE)", "signs": "agree"}, "in_rev-vdW-DF2": {"apart": {"Ir(EtCp)(chd)*": "Ir to 5 Ir; C to 1 Ir (×5)", "H*": "H to 2 Ir", "Ir(chd)*": "Ir to 5 Ir; C to 1 Ir (×2)", "EtCpH*": "C to 1 Ir (×4)"}, "at_the_top": {"bonds_to_the_slab_Å": {"Ir1–Ir(s)": [2.48, 2.62, 2.66, 2.81], "C10–Ir(s)": [2.39], "C14–Ir(s)": [2.29], "C16–Ir(s)": [2.13], "C30–Ir(s)": [2.17], "H32–Ir(s)": [1.61, 1.7]}, "own_bonds_Å": {"C2–C6": 1.52, "C6–C9": 1.53, "C9–C10": 1.46, "C10–C12": 1.42, "C12–C14": 1.44, "C9–C16": 1.51, "C14–C16": 1.46, "Ir1–C18": 2.13, "Ir1–C20": 2.1, "C18–C20": 1.44, "C20–C22": 1.44, "C22–C24": 1.52, "C24–C27": 1.52, "C18–C30": 1.49, "C27–C30": 1.52}, "bader_charge_e": -0.03, "bader_charges_e": {"Ir1": 0.19, "C2": 0.02, "C6": 0.06, "C9": -0.09, "C10": -0.09, "C12": -0.04, "C14": -0.1, "C16": -0.1, "C18": -0.08, "C20": -0.1, "C22": -0.09, "C24": 0.04, "C27": 0.05, "C30": -0.1}, "work_function_eV": {"clean": 5.53, "with_it": 4.54}, "d_band_centre_of_the_bonded_atoms_when_clean_eV": -2.05, "largest_move_of_a_slab_atom_Å": 0.17, "wavenumbers_cm-1": "201i 45i 34 53 76 85 98 106 123 144 165 169 181 211 243 248 294 301 369 376 383 457 474 513 521 548 597 598 628 692 711 732 752 780 791 810 822 829 838 856 875 905 909 936 967 982 989 1009 1012 1030 1045 1049 1057 1085 1101 1119 1136 1171 1181 1234 1237 1257 1281 1288 1299 1314 1326 1340 1356 1368 1371 1373 1402 1415 1416 1426 1437 1445 1839 2560 2874 2886 2899 2912 2917 2941 2980 3026 3039 3068 3068 3081 3095 3116 3122 3165"}}, "notes": ["Whatever has over nine atoms other than H is in a wider cell than the rest. Each energy is taken against its own cell's clean slab."], "doubts": ["Some of these results are doubtful; see the notes after them."], "notes_on_the_results": {"doubts": ["Ir(EtCp)(chd)* has a ring that lies on the slab, and holds its Ir by only one carbon, so it's well on the way to splitting."]}, "run_times": ["a search for a fragment's poses with the learned potential PET-MAD (151 atoms): 2,101 s on 16 vCPUs (AMD EPYC).", "a search for a step's saddles with the learned potential PET-MAD, 3 runs (152 atoms): 6,803 to 11,188 s each on 16 vCPUs (AMD EPYC, Intel Xeon).", "rev-vdW-DF2 search for a saddle and its ends in our DFT code, with the learned potential PET-MAD choosing the steps, 3 runs (152 atoms): 1,184 to 32,163 s each on 16 vCPUs (AMD EPYC, Intel Xeon).", "rev-vdW-DF2 relaxation of a slab in our DFT code (120 atoms): 117 s on 16 vCPUs (AMD EPYC).", "rev-vdW-DF2 single point on a slab in our DFT code, with a search for lower electronic states, 3 runs (120 to 152 atoms): 104 to 699 s each on 16 vCPUs (AMD EPYC).", "r²SCAN+rVV10 single point on a slab in our DFT code, with a search for lower electronic states, 2 runs (120 to 152 atoms): 311 to 335 s each on 16 vCPUs (AMD EPYC, Intel Xeon).", "optB88-vdW single point on a slab in our DFT code, with a search for lower electronic states, 2 runs (120 to 152 atoms): 120 to 132 s each on 16 vCPUs (AMD EPYC).", "RPBE single point on a slab in our DFT code, with a search for lower electronic states, 2 runs (120 to 152 atoms): 76 to 96 s each on 16 vCPUs (AMD EPYC).", "searches for saddles and their ends with a learned potential, and not DFT (152 atoms): 32 s on one shared H100.", "rev-vdW-DF2 relaxation of a held top in our DFT code, with the learned potential PET-MAD choosing the steps (152 atoms): 432 s on 16 vCPUs (Intel Xeon).", "rev-vdW-DF2 force constants of an adsorbate by finite differences in our DFT code, 6 runs (152 atoms): 1,608 to 5,122 s each on 16 vCPUs (AMD EPYC, Intel Xeon)."]}